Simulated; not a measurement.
{"formula": "K2LaYS4", "space_group": "P2/m", "property": "electric field gradients and quadrupole couplings", "method": {"name": "r²SCAN+rVV10", "program": "dft", "known_error": "In our tests on 74 crystals, 83 quadrupole couplings of various elements lay typically 10% from the measured ones, and within 25% four times in five, though small ones can be far off."}, "notes": ["The gradients are for atoms at rest. Vzz is the tensor's principal value of largest size. A coupling is the size of eQVzz/h, for the isotope's tabulated quadrupole moment Q (Stone, IAEA, INDC(NDS)-0833, 2021). A site's number counts its element's sites in the structure's order.", "The remaining notes are on the crystal's structure and ground state.", "The gap in r²SCAN+rVV10 is typically 20 to 30% too narrow, by our tests."], "structure": {"cell": {"a": 7.192, "b": 4.148, "c": 7.65, "beta": 108.21}, "sites": [["K", "1a", 0, 0, 0], ["K", "1e", 0.5, 0.5, 0], ["La", "1f", 0, 0.5, 0.5], ["Y", "1g", 0.5, 0, 0.5], ["S", "2m", 0.2485, 0, 0.7102], ["S", "2n", 0.2752, 0.5, 0.2941]], "relaxed_in": "r²SCAN+rVV10", "starting_structure": "a calculated one from the Alexandria database"}, "values": {"sites": {"K1": {"Vzz_1e21_V_per_m2": -1.25, "asymmetry": 0.16, "isotope": "39K", "quadrupole_coupling_size_MHz": 1.82, "highest_NQR_line_MHz": 0.914}, "K2": {"Vzz_1e21_V_per_m2": -1.67, "asymmetry": 0.19, "isotope": "39K", "quadrupole_coupling_size_MHz": 2.44, "highest_NQR_line_MHz": 1.23}, "La": {"Vzz_1e21_V_per_m2": 6.32, "asymmetry": 0.41, "Vzz_axis": "at 63° to its shortest bond (to S)", "isotope": "139La", "quadrupole_coupling_size_MHz": 31.5, "highest_NQR_line_MHz": 6.63}, "Y": {"Vzz_1e21_V_per_m2": 2.32, "asymmetry": 0.03}, "S1": {"Vzz_1e21_V_per_m2": 1.59, "asymmetry": 0.61, "isotope": "33S", "quadrupole_coupling_size_MHz": 2.67, "highest_NQR_line_MHz": 1.41}, "S2": {"Vzz_1e21_V_per_m2": -1.68, "asymmetry": 0.53, "isotope": "33S", "quadrupole_coupling_size_MHz": 2.83, "highest_NQR_line_MHz": 1.48}}}, "ground_state": {"method": "r²SCAN+rVV10", "program": "dft", "energy_above_hull_meV_per_atom": 11, "magnetic_order": "none"}, "run_times": {"this_property": ["r²SCAN+rVV10 single point with electric field gradients (8 atoms, 168 k-points): 20 s on 4 vCPUs (Intel Xeon)."]}}